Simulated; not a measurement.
{"formula": "Ni3Be2Si2", "space_group": "R3m", "property": "relaxed structure and formation energy", "method": {"name": "r²SCAN", "program": "dft", "known_error": "On alloys and other crystals with few anions or none in our tests, it missed measured formation enthalpies by 0.05 eV per atom and volumes by 1.5% on average. Its competing phases and elements may have used any of our builds. Put on one zero, their energies agreed within 0.13 meV per atom in nine of ten, but about one magnetic run in fifty ended in another state."}, "notes": ["A learned potential took the relaxation's first steps, and DFT finished it. No distortion of lower symmetry was looked for, except any that an order of spins or orbitals brings, so the crystal may be unstable against one.", "The hull is built from a list of measured and predicted phases of these elements, in the same method. Most of those were relaxed by a learned potential and then loosely by DFT, which in a few left the potential's cell as it was.", "In our tests the cohesive energies of 22 transition metals missed by 0.4 eV per atom on average, and a compound carries its elements' errors in proportion.", "The states at the Fermi level are averaged over about 0.1 eV.", "A label such as Ni1 counts that element's sites, in the structure's order.", "The formation energy is relative to ferromagnetic fcc Ni, hcp Be and diamond Si.", "Our list of phases has no other structure of this formula, so none was compared."], "values": {"formation_energy_eV_per_atom": -0.459, "energy_above_hull_meV_per_atom": 15, "cohesive_energy_eV_per_atom": 4.87, "band_gap_eV": 0.0, "states_at_fermi_level_per_eV_per_atom": 0.32, "unenhanced_sommerfeld_coefficient_mJ_per_K2_per_mol_of_atoms": 0.74, "density_g_per_cm3": 5.64, "volume_Å3_per_atom": 10.53, "magnetic_order": "none", "dimensions_of_bonding": 3, "is_polar": true, "nearest_neighbours_Å": {"Ni–Be": 2.23, "Ni–Si": 2.24}, "neighbours": {"Ni1": "4 Be at 2.23 Å, 4 Si (1 at 2.34 and 3 at 2.35 Å) and 3 Ni at 2.60 Å", "Ni2": "4 Si (1 at 2.34 and 3 at 2.35 Å), 4 Be (1 at 2.35 and 3 at 2.37 Å) and 6 Ni (3 at 2.60 and 3 at 2.61 Å)", "Ni3": "4 Si at 2.24 Å, 4 Be (3 at 2.36 and 1 at 2.38 Å) and 3 Ni at 2.61 Å", "Be1": "5 Ni (1 at 2.23, 1 at 2.35 and 3 at 2.36 Å) and 6 Si (3 at 2.54 and 3 at 2.61 Å)", "Be2": "7 Ni (3 at 2.23, 3 at 2.37 and 1 at 2.38 Å) and 3 Si at 2.58 Å [3 more Si at 2.85 Å]", "Si1": "5 Ni (1 at 2.24, 1 at 2.34 and 3 at 2.35 Å) and 6 Be (3 at 2.54 and 3 at 2.58 Å)", "Si2": "7 Ni (3 at 2.24, 1 at 2.34 and 3 at 2.35 Å) and 3 Be at 2.61 Å [3 more Be at 2.85 Å]"}, "shortest_distances_of_other_pairs_Å": {"Be–Be": 3.48, "Si–Si": 3.52}, "lowest_mixture_of_other_formulas": [{"formula": "Ni2BeSi", "space_group": "Fm-3m", "share_of_atoms": 0.508, "formation_energy_eV_per_atom": -0.521, "structure_is_from": "the Materials Project"}, {"formula": "Ni2BeSi2", "space_group": "P-3m1", "share_of_atoms": 0.397, "formation_energy_eV_per_atom": -0.47, "structure_is_from": "Alexandria"}, {"formula": "NiBe5", "space_group": "F-43m", "share_of_atoms": 0.095, "formation_energy_eV_per_atom": -0.244, "structure_is_by_analogy": true}], "energy_above_that_mixture_meV_per_atom": 15}, "structure": {"cell": {"a": 3.762, "c": 18.05}, "sites": [["Ni", "3a", 0, 0, 0], ["Ni", "3a", 0, 0, 0.2539], ["Ni", "3a", 0, 0, 0.5074], ["Be", "3a", 0, 0, 0.1235], ["Be", "3a", 0, 0, 0.6394], ["Si", "3a", 0, 0, 0.3836], ["Si", "3a", 0, 0, 0.8705]], "relaxed_in": "r²SCAN", "before_relaxation": {"source": "a calculated one from the Open Quantum Materials Database", "space_group": "R3m", "cell": {"a": 3.779, "c": 18.103}, "sites": [["Ni", "3a", 0, 0, 0], ["Ni", "3a", 0, 0, 0.254], ["Ni", "3a", 0, 0, 0.5076], ["Be", "3a", 0, 0, 0.1232], ["Be", "3a", 0, 0, 0.6409], ["Si", "3a", 0, 0, 0.3841], ["Si", "3a", 0, 0, 0.869]]}}, "notes_on_the_results": {"notes": ["The relaxed crystal is itself among the listed phases, one from OQMD.", "No lower state came from starting with parallel or opposed spins."]}, "run_times": {"relaxation_and_ground_state": ["The learned potential PET-OMat, first guess at the structure, which DFT may not use (7 atoms): 8 s on 4 vCPUs (AMD EPYC).", "r²SCAN single point, 8 runs: from 6 s (7 atoms, 108 k-points, spin-polarised) to 24 s (14 atoms, 256 k-points, spin-polarised, light settings) on 4 vCPUs (Intel Xeon), summing to 1.7 min.", "r²SCAN single point, 2 runs (14 atoms, spin-polarised, light settings): 15 s (256 k-points) and 17 s (250 k-points) on 16 vCPUs (Intel Xeon).", "r²SCAN relaxation (7 atoms, 500 k-points, 5 steps): 26 s on 4 vCPUs (Intel Xeon).", "r²SCAN single point with band energies (7 atoms, 784 k-points, bands at 300 k-points): 20 s on 4 vCPUs (Intel Xeon).", "Together these used 19 vCPU-minutes."]}}